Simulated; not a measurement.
{"what": "One Xe atom of 6.8 eV hits bare Pt(111), at 30° from the normal, as an ion from a plasma would", "aimed_at": "point 7 of an evenly scattered sequence, travelling at 305° from the x axis", "series": "Other records change one of the energy, the projectile, the angle, the aim and the surface.", "method": "Born–Oppenheimer dynamics on r²SCAN forces from plane-wave PAW DFT in VASP, at a cutoff of 400 eV, with the PAW files Pt and Xe_GW, the Γ point, Gaussian smearing of 0.2 eV and no dipole correction. Our script moved the atoms by velocity Verlet, with a varying time step. The slab was relaxed in r²SCAN, to forces of 0.02 eV/Å, and starts at rest, with no thermal or zero-point motion. The Xe arrives as a neutral atom with 6.8 eV far from the surface, and stands for an ion that has been neutralised on its way in. The atoms at the slab's back are on weak springs, with friction and a mass of at least 16 daltons, so that they take up the shock as a deep solid would. Atoms over 5.5 Å to the side of the first contact have a weaker friction, which takes up what would have spread sideways, unless the projectile has touched them or they're off their sites. Spin-polarised states are tried as atoms come loose, but only for H and for those with two or more unpaired electrons when free, and not always for fast ones, which can be taken out from 1 Å beyond a bond's length. If a trial's state is lower, and the atom or group that gains the moment is loose, that gets the difference back as motion, having been pulled back by too high a state. Otherwise the difference is lost. Whatever comes clear of the slab is taken out of the cell, and its energy is corrected for the rest of its way by calculating it and the slab apart. The run ends 60 fs after the last atom had 1 eV or was on its way out, or at a limit of time or steps. It goes on for up to 510 fs after the hardest collision while a halogen, or a projectile heavier than He, is driven in and most of the energy is potential, since it may then rebound. If a bond has changed, an atom other than H is over 2 Å from its place, or the slab has gained or lost an atom, it's then relaxed with its back held, which is a sudden quench.", "surface": "The slab was cut from the bulk crystal, with 5 atomic layers. The lowest 2 are held at the bulk's places. For this impact it was repeated sideways, to 2.33 times the area. The cell is Pt₁₄₀, over 187 Å², and 9.0 Å thick. Here only 28 atoms count as its back, and the rest are free.", "known_errors": "This is one trajectory, and no yield or mean. The first collision changes smoothly with the aim and the energy, but what leaves and what damage stays can change wholly with a shift of a few tenths of an Å, as a real surface's vibrations would bring. The surface is undamaged, where one under a plasma is soon disordered. The electrons stay in their ground state, so an ion's neutralisation energy and any heating of the electrons are left out. The usual cells' sizes and frictions were tested with the learned potential NEP89 and a ZBL repulsion, on 780 impacts of Ar at 25 to 75 eV on 13 surfaces, against cells of about 800 to 1,500 atoms, which for the amorphous ones were wider but no deeper. The projectile's fate was the same in 97%, and the energy that it kept differed by a mean 0.4% of the impact's. Where either cell lost an atom off its top, both lost as many in about 70%. The counts of broken bonds differed by 28% of their mean. In r²SCAN this method passed our check against measured scattering and trapping of noble gases on Pt and W, which doesn't test damage or sputtering. For Xe of 4 to 14 eV on Pt(111), the 89 of 96 trajectories that left at the measured angles lost a mean 47% of their energy, against 53% measured at 800 K (Rettner, Barker and Bethune, Phys. Rev. Lett. 67, 2183 (1991), read off a later replot). Their mean error was 11% of the loss, and 34% of its larger changes, of which 94% had the right sign. That met the mark that we had set beforehand. Of He atoms of 8, 15 and 25 eV on W(100), in a narrower cell of 64 atoms with the c(2×2) reconstruction, 0 of 32, 4 of 32, 9 of 32 weren't reflected, which a thin slab and a short run overstate, against 1%, 6%, 20% measured (van Gorkum and Kornelsen, Radiat. Eff. 52, 25 (1980)). That met the mark that we had set beforehand.", "depths": "Depths count down from the host's top, which is the highest atom of its own elements in the slab at rest, outside any loose molecule, and are negative above that. Bonds are judged by distance.", "first_atoms_near_the_line_of_flight_in_r²SCAN": [{"atom": "Pt", "depth_Å": 0.0, "off_the_line_by_Å": 1.38, "bonded_to": "9 Pt", "its_shortest_bond_Å": 2.77, "Bader_charge_e": -0.05}, {"atom": "Pt", "depth_Å": 0.0, "off_the_line_by_Å": 1.12, "bonded_to": "9 Pt", "its_shortest_bond_Å": 2.77, "Bader_charge_e": -0.05}, {"atom": "Pt", "depth_Å": 2.33, "off_the_line_by_Å": 1.6, "bonded_to": "12 Pt", "its_shortest_bond_Å": 2.77, "Bader_charge_e": 0.04}, {"atom": "Pt", "depth_Å": 2.33, "off_the_line_by_Å": 1.15, "bonded_to": "12 Pt", "its_shortest_bond_Å": 2.77, "Bader_charge_e": 0.04}], "outcome_in_r²SCAN": "The Xe is reflected, and keeps 3.23 eV (47.6% of its energy). Nothing else leaves within 395 fs. No bond is left broken or new.", "the_trajectory_in_r²SCAN": {"fs": 395, "steps": 75, "the_projectile's_greatest_depth_Å": -1.8, "its_closest_approaches_Å": {"Pt": 2.15}, "what_came_clear": [{"what": "Xe", "through": "the top", "clear_after_fs": 335, "kinetic_energy_far_away_eV": 3.23, "degrees_from_the_normal": 50, "turned_by_degrees": 101, "cost_of_the_rest_of_its_way_when_taken_out_eV": 0.07}], "greatest_kinetic_energy_of_one_of_the_slab's_atoms_eV": {"Pt": {"in_the_trajectory": 1.76, "from_a_head-on_collision_of_two_free_atoms": 6.54}}, "where_the_energy_is_at_the_end_eV": {"the_motion_of_all_that_left": 3.23, "the_motion_of_all_that_stayed": 1.35, "potential_energy": 1.35, "taken_up_by_friction": 0.82, "lost_by_the_total's_error": 0.05}, "some_steps": {"columns": ["fs", "the projectile's depth, Å", "its kinetic energy, eV", "its nearest atom, Å", "the slab's kinetic energy, eV", "the potential energy, eV"], "rows": [[1.3, -4.23, 6.87, "Pt 4.45", 0.0, -0.07], [24.0, -3.61, 6.91, "Pt 3.77", 0.0, -0.11], [44.4, -3.04, 6.87, "Pt 3.17", 0.0, -0.07], [65.0, -2.48, 6.41, "Pt 2.60", 0.01, 0.38], [87.8, -1.96, 3.63, "Pt 2.17", 0.34, 2.85], [93.5, -1.88, 2.87, "Pt 2.15", 0.72, 3.24], [123.2, -1.83, 2.56, "Pt 2.56", 1.92, 2.31], [153.2, -2.07, 2.93, "Pt 2.55", 1.47, 2.39], [212.2, -2.89, 3.43, "Pt 3.21", 1.13, 2.17], [241.1, -3.33, 3.42, "Pt 3.64", 1.22, 2.05], [270.2, -3.76, 3.38, "Pt 4.11", 1.26, 1.96], [328.8, -4.61, 3.31, "Pt 4.73", 1.77, 1.26], [370.7, null, null, null, 1.68, 1.16]]}}, "the_hardest_collision": {"about": "The step with the greatest force on the projectile, before anything had left. Its potential energy counts from the slab at rest and the projectile far away, and is a single point in each method on r²SCAN's structures. ", "fs": 93.5, "depth_Å": -1.88, "nearest_atom": "Pt", "distance_Å": 2.15, "r²SCAN_force_eV_per_Å": 12.4, "the_projectile's_kinetic_energy_eV": 2.87, "potential_energy_eV": {"r²SCAN": 3.24, "r²SCAN+rVV10": 2.91, "PBEsol": 2.67, "RPBE": 4.05}, "the_methods'_spread": "1.38 eV, which is 20% of the impact's energy"}, "starting_structure": {"about": "36 atoms at and beneath the first contact, relaxed in r²SCAN. All places are in Cartesian Å, with x and y from the aim, and z from the host's top. The line of flight crosses x = y = 0 at z = 2.00.", "cell": [[14.422, 2.776, 0.0], [-9.615, 11.102, 0.0], [0.0, 0.0, 23.0]], "atoms": ["Pt -0.73 -0.32 0.00", "Pt -0.73 2.46 0.00", "Pt -3.13 1.07 0.00", "Pt 1.68 -1.71 0.00", "Pt -3.13 3.84 0.00", "Pt 4.08 2.46 0.00", "Pt 1.68 -4.48 0.00", "Pt -3.13 -4.48 0.00", "Pt 4.08 -3.09 0.00", "Pt 1.68 1.07 0.00", "Pt -3.13 -1.71 0.00", "Pt -0.73 -3.09 0.00", "Pt 1.68 3.84 0.00", "Pt 4.08 -0.32 0.00", "Pt -0.73 5.23 0.00", "Pt -5.54 -0.32 0.00", "Pt -5.54 2.46 0.00", "Pt -1.53 1.07 -2.33", "Pt 0.88 -0.32 -2.33", "Pt 0.88 2.46 -2.33", "Pt -1.53 -1.70 -2.33", "Pt -1.53 3.85 -2.33", "Pt -3.93 -0.32 -2.33", "Pt 3.28 1.07 -2.33", "Pt 0.88 -3.09 -2.33", "Pt -3.93 2.46 -2.33", "Pt 3.28 -1.70 -2.33", "Pt 0.88 5.24 -2.33", "Pt 3.28 3.85 -2.33", "Pt -3.93 -3.09 -2.33", "Pt -1.53 -4.48 -2.33", "Pt 0.07 1.07 -4.62", "Pt -2.33 -0.31 -4.62", "Pt 0.08 -1.70 -4.62", "Pt -2.33 2.46 -4.62", "Pt 2.48 -0.31 -4.62"]}, "run_times": ["r²SCAN relaxation in VASP (140 atoms): 4,048 s on 32 vCPUs (AMD EPYC).", "single points of a free atom or molecule in VASP, in several spin states (r²SCAN) (1 atoms): 139 s on 16 vCPUs (AMD EPYC).", "a leg of a r²SCAN trajectory in VASP, 2 runs (141 atoms): 1,532 to 12,196 s each on 32 vCPUs (Intel Xeon).", "single points in VASP (r²SCAN, r²SCAN+rVV10, PBEsol, RPBE), 2 runs (140 to 141 atoms): 929 to 1,139 s each on 32 vCPUs (AMD EPYC, Intel Xeon).", "single points of a free atom or molecule in VASP, in several spin states (r²SCAN, r²SCAN+rVV10, PBEsol, RPBE) (1 atoms): 111 s on 16 vCPUs (AMD EPYC).", "r²SCAN single point in VASP, with Bader's charges by critic2 (140 atoms): 1,088 s on 32 vCPUs (Intel Xeon)."]}